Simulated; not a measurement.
{"formula": "Sc2In4O9", "space_group": "P-3c1", "property": "orbital make-up of the electronic states", "method": {"name": "r²SCAN, with Löwdin's projections of the states", "program": "our DFT code", "known_error": "In our tests on 61 crystals, our DFT code and VASP agreed within 0.05 eV on a centre and 1 point on a share nine times in ten, but another choice of orbitals often changes a share by 10 to 60% of itself, and typically moves a centre by 0.1 eV, or by 0.3 for an early metal's d and 0.7 for a metal's p."}, "notes": ["Our DFT code projects the states on free atoms' orbitals, made orthogonal by Löwdin's method, and our own script averages over energy, so counts and shares are approximate.", "A shell's centre is the mean energy of the middle 80% of its filled states, over all its element's atoms, and its marks are the means around their 10% and 90% points. Its count includes its share of the bonds, so a formally empty shell has one too.", "What a shell has below the lowest energy that is counted, as in the 2s bands of N, O and F, is left out, so its count can be short.", "Energies are from the valence-band top, and states are counted down to −12 eV, or −17 for In 5s. A shell may have gaps between its marks, so its centre is a mean and needn't be a level. Weight in a distant band can pull a mark far out, and the centre too.", "The shares of the highest filled and the lowest empty state are means over any states that are degenerate with them. Those within 0.3 eV can differ, since a flatter band nearby can outweigh that state.", "The d shell of Sc is wide enough to take in part of the neighbours' states, so its weight in the filled states can be too high.", "These states are calculated without spin–orbit coupling, which would split In 5p.", "The remaining notes are on the crystal's structure and ground state.", "The gap in r²SCAN is typically 20 to 30% too narrow, by our tests."], "caution": "Some of these results are doubtful; see the notes after them.", "values": {"filled_shells": {"Sc 3d": {"electrons_per_atom": 1.1, "centre_eV": -2.28, "lower_mark_eV": -4.5, "upper_mark_eV": -0.8}, "In 5s": {"electrons_per_atom": 0.5, "centre_eV": -4.49, "lower_mark_eV": -5.1, "upper_mark_eV": -2.6}, "In 5p": {"electrons_per_atom": 0.7, "centre_eV": -2.76, "lower_mark_eV": -4.2, "upper_mark_eV": -1.3}, "O 2p": {"electrons_per_atom": 5.0, "centre_eV": -1.72, "lower_mark_eV": -4.1, "upper_mark_eV": -0.3}}, "shares_within_0.3_eV_of_the_valence_band_top_percent": {"O 2p": 95, "Sc 3d": 1, "the rest": 4}, "shares_within_0.3_eV_of_the_conduction_band_bottom_percent": {"In 5s": 40, "O 2p": 13, "In 5p": 3, "Sc 3d": 2, "the rest": 42}, "shares_of_the_highest_filled_state_percent": {"O 2p": 96, "the rest": 4}, "shares_of_the_lowest_empty_state_percent": {"In 5s": 42, "O 2p": 9, "Sc 3d": 2, "In 5p": 1, "the rest": 46}}, "structure": {"cell": {"a": 5.441, "c": 14.524}, "sites": [["Sc", "4c", 0, 0, 0.1448], ["In", "4d", "1/3", "2/3", 0.0233], ["In", "4d", "1/3", "2/3", 0.3096], ["O", "6f", 0.2903, 0, 0.25], ["O", "12g", 0.0359, 0.3604, 0.9161]], "relaxed_in": "r²SCAN", "starting_structure": "a calculated one from the Alexandria database"}, "ground_state": {"method": "r²SCAN", "program": "our DFT code", "energy_above_hull_meV_per_atom": 41, "magnetic_order": "none"}, "notes_on_the_results": {"notes": ["The rest of the states lies in shells that aren't named, such as most elements' outer s, or in no orbital, as between the atoms. At the conduction-band bottom it is so large that the named shells are a poor description. Most metals' empty p shells aren't projected on, so their neighbours' counts and shares take in part of that weight."]}, "run_times": {"this_property": ["Our DFT code, r²SCAN single point with density of states (30 atoms, 108 k-points, 576-point k-mesh for the density of states): 30 s on 16 vCPUs (AMD EPYC)."]}}